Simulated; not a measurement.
{"formula": "NiNbO4", "space_group": "C2/m", "property": "band gap", "method": {"name": "HSE06, without phonons or spin–orbit coupling", "program": "dft", "known_error": "In our tests on 44 magnetic insulators of 3d metals, HSE06 missed the measured gap, mostly an edge of absorption, by 0.7 eV on average, and was usually too wide."}, "notes": ["Those differ slightly, which adds to the error of any difference between the runs, and can by itself fail a check.", "The least direct gap is taken within one spin.", "HSE06's band edges were sought on its k-mesh, at points where the ground state's bands lie at or near their edges, and where its own levels pointed to a narrower gap. So a place that symmetry doesn't fix is usually taken from those bands, and is only rough.", "HSE06 can hold up moments and open a false gap in a compound that is really a metal, as many with one d electron or a mixed valence are.", "Coordinates of k are in the reciprocal axes of the conventional cell.", "The remaining notes are on the crystal's structure and ground state.", "r²SCAN+U can choose the wrong magnetic order, or give one to a crystal that really has none."], "caution": "The crystal's structure or ground state is in some doubt; see the notes after the results.", "structure": {"cell": {"a": 12.49, "b": 3.823, "c": 6.468, "beta": 108.92}, "sites": [["Ni", "4i", 0.2034, 0, 0.3257], ["Nb", "4i", 0.1037, 0, 0.7317], ["O", "4i", 0.0534, 0, 0.3634], ["O", "4i", 0.1425, 0, 0.0244], ["O", "4i", 0.2617, 0, 0.6369], ["O", "4i", 0.3619, 0, 0.2992]], "relaxed_in": "r²SCAN+U (U = 2.4 eV on Ni)", "starting_structure": "a calculated one from the Alexandria database"}, "values": {"band_gap_eV": 0.96, "gap_type": "indirect", "valence_top_at": "near k = (0, 0.49, 0)", "conduction_bottom_at": "zone-boundary point k = (0, 0, 0.5)", "least_direct_gap_eV": 1.85, "least_direct_gap_at": "near k = (0.08, 0.19, −0.5)", "sizes_of_the_largest_moments_within_atomic_spheres_μB": {"Ni": 0.94}}, "ground_state": {"method": "r²SCAN+U", "program": "dft", "energy_above_hull_meV_per_atom": 105, "band_gap_eV": 0.0, "magnetic_order": "ferromagnetic"}, "notes_on_the_results": {"notes": ["Both edges belong to the majority spin.", "The structure was relaxed as a metal's, since r²SCAN+U leaves it no gap.", "The remaining notes are on the crystal's structure and ground state.", "The crystal comes out as a metal with its U, which suits insulators: a U favours moments, and an order of charges or orbitals that would open a gap can be missed."]}, "run_times": {"this_property": ["HSE06 single point with band energies, 2 runs (12 atoms, 135 k-points, spin-polarised): 81 s (bands at 7 k-points) and 85 s (bands at 14 k-points) on 16 vCPUs (AMD EPYC).", "PBEsol+U single point, 2 runs (12 atoms, 16 k-points, spin-polarised): 7 s each on 4 vCPUs (AMD EPYC).", "PBEsol+U search for the lowest filling of the orbitals (12 atoms, 16 k-points, spin-polarised, light settings): 9 s on 4 vCPUs (AMD EPYC).", "HSE06 single point with band energies (12 atoms, 135 k-points, bands at 7 k-points, spin-polarised): 7.1 min on 16 vCPUs (AMD EPYC).", "Together these used 2.6 vCPU-hours."]}}